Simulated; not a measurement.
{"formula": "TiO(IO3)2", "space_group": "Cmc2_1", "property": "electronic permittivity and Born charges", "method": {"name": "HSE06 perturbation theory, with the ions held, on the structure from r²SCAN+rVV10", "program": "dft", "known_error": "In our tests of HSE06 on 19 crystals without moments, the electronic permittivity was typically 2% from the measured one, and at worst 35% too low."}, "notes": ["The indices and the reflectance, at normal incidence, hold well below the gap and above the vibrations, and the polarisability is by Clausius and Mossotti's relation. A single permittivity is a mean over directions, and the single index and the reflectance follow from the mean electronic permittivity. The principal indices are listed lowest first, and the birefringence is their spread.", "Tensors have x along a and y in the plane of a and b, and a Born tensor is that of the atom at its site's listed position, with a row for each direction of the field. An element's sites are numbered in the structure's order.", "The structure's stability wasn't tested in HSE06.", "The values leave out spin–orbit coupling.", "The remaining notes are on the crystal's structure and ground state.", "The gap in r²SCAN+rVV10 is typically 20 to 30% too narrow, by our tests."], "values": {"electronic_permittivity": 4.2, "refractive_index": 2.05, "principal_refractive_indices": [1.909, 2.032, 2.198], "birefringence": 0.29, "reflectance_below_the_gap": 0.118, "electronic_polarisability_Å3_per_formula_unit": 18.2, "electronic_permittivity_tensor": [[3.64, 0, 0], [0, 4.13, 0], [0, 0, 4.83]], "born_charges_e": [{"site": "Ti", "mean": 5.93, "tensor": [[5.95, 0, 0], [0, 4.32, -0.33], [0, -0.71, 7.52]]}, {"site": "I", "mean": 4.55, "tensor": [[3.52, 0.52, -0.02], [-0.05, 4.79, -0.06], [0.15, 0.02, 5.33]]}, {"site": "O1", "mean": -2.92, "tensor": [[-1.54, 0, 0], [0, -1.32, -0.16], [0, -0.27, -5.9]]}, {"site": "O2", "mean": -2.2, "tensor": [[-2.43, -1.33, -0.49], [-0.87, -1.62, 0.05], [-1.11, -0.43, -2.56]]}, {"site": "O3", "mean": -2.26, "tensor": [[-2.41, -1.25, 0.64], [-0.78, -1.53, -0.01], [1.34, 0.53, -2.85]]}, {"site": "O4", "mean": -1.59, "tensor": [[-0.89, -0.59, 0], [0.1, -3.14, 0], [0, -0.01, -0.73]]}]}, "structure": {"cell": {"a": 10.173, "b": 8.062, "c": 7.186}, "sites": [["Ti", "4a", 0, 0.0054, 0], ["I", "8b", 0.2416, 0.3062, 0.2344], ["O", "4a", 0, 0.0752, 0.2328], ["O", "8b", 0.1369, 0.1678, 0.5429], ["O", "8b", 0.1378, 0.1701, 0.9266], ["O", "8b", 0.1695, 0.4918, 0.7356]], "relaxed_in": "r²SCAN+rVV10", "starting_structure": "a calculated one from the Materials Project"}, "ground_state": {"method": "r²SCAN+rVV10", "program": "dft", "energy_above_hull_meV_per_atom": 8, "magnetic_order": "none"}, "run_times": {"this_property": ["HSE06 single point (20 atoms, 16 k-points): 12 s on 16 vCPUs (AMD EPYC).", "HSE06 DFPT permittivity and Born charges with their ground state (20 atoms, 16 k-points, further k-points of its own for the field's response): 89 s on 16 vCPUs (AMD EPYC).", "Together these used 27 vCPU-minutes."]}}